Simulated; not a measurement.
{"formula": "TiMoFe4", "space_group": "F-43m", "property": "magnetocrystalline anisotropy and orbital moments", "method": {"name": "r²SCAN with spin–orbit coupling, by second variation with a local stand-in for r²SCAN's exchange–correlation kernel in the spins' response", "program": "dft", "known_error": "We haven't tested its orbital moments against measurements."}, "notes": ["Orbital moments are means over a site's atoms, within atomic spheres, in second variation, and positive where parallel to the atom's spin.", "The finest k-mesh has 512 points, with 55 empty bands and a smearing of 0.1 eV.", "The remaining notes are on the crystal's structure and ground state.", "r²SCAN puts the magnetic metals Cr, Fe and Co too low in energy beside many of their compounds, so one that has been made can seem unstable, most of all where that element is among its competing phases.", "r²SCAN can give a metal moments that are too large, or that the real one lacks, and can choose the wrong order."], "values": {"anisotropy_constant_MJ_per_m3": null, "spin_magnetisation_T": 1.41, "orbital_moments_μB": {"spins along a": {"Ti": -0.007, "Mo": -0.035, "Fe": 0.034}}}, "structure": {"cell": {"a": 6.801}, "sites": [["Ti", "4a", 0, 0, 0], ["Mo", "4c", 0.25, 0.25, 0.25], ["Fe", "16e", 0.6247, 0.6247, 0.6247]], "relaxed_in": "r²SCAN", "starting_structure": "a calculated one from the Alexandria database"}, "ground_state": {"method": "r²SCAN", "program": "dft", "energy_above_hull_meV_per_atom": 123, "magnetic_order": "ferromagnetic"}, "notes_on_the_results": {"notes": ["Spin–orbit coupling is added to the collinear state by second variation. In r²SCAN the spin moments within atomic spheres are Ti −0.41, Mo 0.27, Fe 2.56 μB.", "The crystal and its order are cubic, so to second order in the coupling no direction is favoured. The fourth-order constant that is left isn't calculated. In a metal it is usually some hundredths of a MJ/m³, but can be much more where an atom has a large orbital moment."]}, "run_times": {"this_property": ["r²SCAN single point with force-theorem magnetic anisotropy (6 atoms, 8×8×8 k-mesh, spin-polarised): 33 s on 4 vCPUs (AMD EPYC)."]}}